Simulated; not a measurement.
{"formula": "PdZrF6", "space_group": "Fm-3m", "property": "relaxed structure and formation energy", "method": {"name": "r²SCAN", "program": "dft", "known_error": "On oxides and halides in our tests, it missed measured formation enthalpies by 0.07 eV per atom and volumes by 1% on average. Its competing phases and elements may have used any of our builds. Put on one zero, their energies agreed within 0.13 meV per atom in nine of ten, but about one magnetic run in fifty ended in another state."}, "notes": ["A learned potential took the relaxation's first steps, and DFT finished it. No distortion of lower symmetry was looked for, except any that an order of spins or orbitals brings, so the crystal may be unstable against one.", "The hull is built from a list of measured and predicted phases of these elements, in the same method. Most of those were relaxed by a learned potential and then loosely by DFT, which in a few left the potential's cell as it was.", "In our tests the cohesive energies of 22 transition metals missed by 0.4 eV per atom on average, and a compound carries its elements' errors in proportion.", "The formation energy is relative to fcc Pd (ferromagnetic in r²SCAN, unlike the real metal; the moments lower that metal by about 10 meV per Pd atom), ω-Zr (lower in r²SCAN than its usual form) and F₂ molecules.", "Its gap is called direct or indirect in the zone of the magnetic cell, which is twice as large as the crystal's primitive cell and folds its bands.", "r²SCAN can choose the wrong magnetic order, or give one to a crystal that really has none."], "caution": "Some of these results are doubtful; see the notes after them.", "structure": {"cell": {"a": 8.348}, "sites": [["Pd", "4a", 0, 0, 0], ["Zr", "4b", 0.5, 0.5, 0.5], ["F", "24e", 0.2591, 0, 0]], "relaxed_in": "r²SCAN", "before_relaxation": {"source": "a calculated one from the Alexandria database", "space_group": "Fm-3m", "cell": {"a": 8.447}, "sites": [["Pd", "4a", 0, 0, 0], ["Zr", "4b", 0.5, 0.5, 0.5], ["F", "24e", 0.2588, 0, 0]]}}, "values": {"formation_energy_eV_per_atom": -3.012, "energy_above_hull_meV_per_atom": 46, "cohesive_energy_eV_per_atom": 4.89, "band_gap_eV": 2.68, "gap_is_direct": true, "least_direct_gap_eV": 2.68, "density_g_per_cm3": 3.56, "volume_Å3_per_atom": 18.18, "magnetic_order": "antiferromagnetic", "kind_of_order_is_decided_in_this_method": true, "net_moment_μB_per_formula_unit": 0.0, "dimensions_of_bonding": 3, "is_polar": false, "nearest_neighbours_Å": {"Zr–F": 2.01, "Pd–F": 2.16}, "neighbours": {"Pd": "6 F at 2.16 Å [PdF₆ octahedron]", "Zr": "6 F at 2.01 Å [ZrF₆ octahedron]", "F": "1 Zr at 2.01 Å and 1 Pd at 2.16 Å (Zr–F–Pd 180°)"}, "lowest_mixture_of_other_formulas": [{"formula": "ZrF4", "space_group": "P2_1/c", "share_of_atoms": 0.625, "formation_energy_eV_per_atom": -4.045, "structure_is_from": "the Materials Project"}, {"formula": "PdF2", "space_group": "Pa-3", "share_of_atoms": 0.375, "formation_energy_eV_per_atom": -1.412, "structure_is_from": "the Materials Project"}], "energy_above_that_mixture_meV_per_atom": 46}, "notes_on_the_results": {"notes": ["Through its 6 F, Pd shares corners with 6 Zr. Through its 6 F, Zr shares corners with 6 Pd.", "Another structure of this formula, one from the Materials Project in space group R-3, lies 6 meV per atom below the crystal. That structure has a formation energy of −3.017 eV per atom and 15.3 Å³ per atom, and is listed with 8 atoms in its primitive cell. On its own mesh of k-points, that structure's gap is 2.3 eV in r²SCAN (a full calculation may find another magnetic order, and a gap that differs by about 1 eV). The Materials Project or the COD lists a sample in that space group.", "The PdF₂ in the mixture lies 2 meV per atom below its usual form, which is in space group P4_2/mnm (COD 2310524).", "The relaxed crystal is itself among the listed phases, one built by analogy with a form of NiZrF₆.", "Without a U, the gap in r²SCAN of a compound with moments on an open d shell can be several times too narrow."]}, "run_times": {"relaxation_and_ground_state": ["The learned potential PET-MAD, first guess at the structure, which DFT may not use (8 atoms): 10 s on 4 vCPUs (Intel Xeon).", "r²SCAN single point, 7 runs: from 4 s (8 atoms, 4×4×4 k-mesh, light settings) to 11 s (16 atoms, 32 k-points, spin-polarised, light settings) on 4 vCPUs (AMD EPYC), summing to 58 s.", "r²SCAN single point (16 atoms, 256 k-points, spin-polarised): 17 s on 16 vCPUs (AMD EPYC).", "r²SCAN relaxation (8 atoms, 4×4×4 k-mesh, spin-polarised, 5 steps): 10 s on 4 vCPUs (AMD EPYC).", "r²SCAN single point with band energies, 2 runs (16 atoms, 256 k-points, spin-polarised): 14 s (bands at 39 k-points) and 16 s (bands at 31 k-points) on 16 vCPUs (AMD EPYC).", "Together these used 18 vCPU-minutes."]}}